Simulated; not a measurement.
{"formula": "KTiSn2Cl8", "space_group": "P2/m", "property": "Mössbauer parameters", "of": {"nucleus": "119Sn"}, "method": {"name": "r²SCAN+rVV10", "program": "dft", "known_error": "In our tests its isomer shifts missed 27 measured ones by 0.12 mm/s on average, and its splittings were typically a quarter off, and too large for tin(II)."}, "notes": ["The parameters are for atoms at rest. Velocities are for the γ ray of 23.87 keV. They are calculated without the U, on the structure and in the magnetic order that r²SCAN+U+rVV10 gave. The splitting has the sign of eQVzz, for the excited level's tabulated quadrupole moment Q of −132 mb (Stone, IAEA, INDC(NDS)-0833, 2021).", "The hyperfine field rests on the calculated magnetic order, leaves out its orbital and dipolar parts, and isn't given as a value. At Sb in Pd₂MnSb it was 15% too large (Phys. Rev. C 13, OSTI 7362589).", "The isomer shift is against CaSnO₃ or SnO₂, from the density at the nucleus by a straight line that is fitted to the measured shifts of 27 sites. How well it ranks similar crystals hasn't been tested.", "Spin–orbit coupling is left out, which can move the gradients at and beside Sn. In our tests it moved some heavy elements' by next to nothing, and Bi's in Bi₂Se₃ by over half.", "The gradients are those of the magnetic state, whose order, uneven filling of the orbitals or slight distortion can give a site a gradient or an asymmetry that the structure's symmetry forbids.", "The remaining notes are on the crystal's structure and ground state.", "In our tests on five chlorides and bromides, the gap in r²SCAN with a U was up to 1.5 eV too narrow.", "r²SCAN+U+rVV10 can choose the wrong magnetic order, or give one to a crystal that really has none.", "A U can give moments to a compound with one d electron that really has none, as it does the metal SrVO₃, and VO₂, whose ions really pair."], "caution": "The crystal's structure or ground state is in some doubt; see the notes after the results.", "values": {"sites": {"Sn": {"isomer_shift_mm_per_s": 4.22, "quadrupole_splitting_mm_per_s": -0.43, "Vzz_1e21_V_per_m2": 4.81, "asymmetry": 0.71, "Vzz_axis": "at 53° to its shortest bond (to Cl)", "contact_hyperfine_field_T": null}}}, "structure": {"cell": {"a": 6.3, "b": 8.26, "c": 6.564, "beta": 92.14}, "sites": [["K", "1a", 0, 0, 0], ["Ti", "1b", 0, 0.5, 0], ["Sn", "2l", 0.5, 0.2575, 0.5], ["Cl", "2m", 0.2717, 0, 0.6238], ["Cl", "2n", 0.1976, 0.5, 0.6945], ["Cl", "4o", 0.2427, 0.2897, 0.1421]], "relaxed_in": "r²SCAN+U+rVV10 (U = 1.4 eV on Ti)", "starting_structure": "a calculated one from the Alexandria database"}, "ground_state": {"method": "r²SCAN+U+rVV10", "program": "dft", "energy_above_hull_meV_per_atom": 71, "magnetic_order": "antiferromagnetic"}, "notes_on_the_results": {"notes": ["At Sn the calculation gives a contact hyperfine field of zero.", "By Löwdin's projections, Sn's valence shell holds 1.93 s and 1.29 p electrons, of which the p orbital along the axis of Vzz holds 0.39 electrons, and the two across it 0.45 each on average. These counts move charge from anions to cations, so they compare only between sites with like neighbours, and to about 0.03 electron. In our tests an imbalance of under 0.2 electron followed the gradient poorly. In a few test crystals an s electron was worth about +3.6 mm/s of shift, and a p electron −0.4.", "The remaining notes are on the crystal's structure and ground state.", "The electrons with a U may settle in several states, and this is the lowest that a search found in this cell."]}, "run_times": {"this_property": ["r²SCAN+rVV10 single point, 3 runs (24 atoms, spin-polarised): from 41 s (16 k-points) to 2.4 min (54 k-points) on 16 vCPUs (Intel Xeon), summing to 4.8 min.", "r²SCAN+rVV10 single point with electric field gradients (24 atoms, 54 k-points, spin-polarised): 29 s on 16 vCPUs (AMD EPYC).", "Together these used 84 vCPU-minutes."]}}